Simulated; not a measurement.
{"formula": "Ti4Nb2Mn", "space_group": "C2/m", "property": "Bader charges", "method": {"name": "r²SCAN, with Bader's analysis of the density", "program": "our DFT code", "known_error": "In our tests on over 100 crystals, our DFT code's and VASP's mean charges of an element differed by 0.01 e in the median, and by about 0.3 e at most, in perchlorates, where our DFT code's match a calculation with all the electrons."}, "notes": ["Sites are numbered by element in the order of the structure's list, and are given only where an element's atoms differ by 0.05 e or more.", "A Bader charge is not an oxidation state: in a salt it's usually smaller, and in an alloy it also counts how the atoms share the space.", "Our own script averages the atoms' charges, and gives any maximum of the density on a bond between two like atoms of a non-metal or metalloid to those atoms.", "Electrons between the atoms, as in an electride, count as an atom's unless the density has a maximum there."], "caution": "The crystal's structure or ground state is in some doubt; see the notes after the results.", "structure": {"cell": {"a": 10.273, "b": 3.074, "c": 7.341, "beta": 98.87}, "sites": [["Ti", "4i", 0.1369, 0, 0.4469], ["Ti", "4i", 0.3037, 0, 0.8654], ["Nb", "4i", 0.4302, 0, 0.2566], ["Mn", "2a", 0, 0, 0]], "relaxed_in": "r²SCAN", "starting_structure": "a calculated one from the Alexandria database"}, "values": {"mean_charges_e": {"Ti": 0.67, "Nb": -0.72, "Mn": -1.25}, "charges_of_unlike_sites_e": {"Ti1": 0.53, "Ti2": 0.82}, "mean_basin_volumes_Å3": {"Ti": 13.4, "Nb": 21.8, "Mn": 17.5}}, "ground_state": {"method": "r²SCAN", "program": "our DFT code", "energy_above_hull_meV_per_atom": 68, "magnetic_order": "antiferromagnetic"}, "notes_on_the_results": {"notes": ["The remaining notes are on the crystal's structure and ground state.", "DFT often gives a metal weak moments that the real one lacks, so this one's may not be real.", "In its magnetic order, a distortion strains the crystal by up to 0.5%, which is averaged out in the structure that is given."]}, "run_times": {"this_property": ["Our DFT code, r²SCAN single point with Bader charges (14 atoms, 480 k-points, spin-polarised): 5.4 min on 16 vCPUs (Intel Xeon)."]}}